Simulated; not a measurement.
{"formula": "ZnMoTeO6", "space_group": "P2_12_12", "property": "point defect", "of": {"defect": "O vacancy", "site": ["O", "4c", 0.1523, 0.2845, 0.5721]}, "method": {"name": "DD-RSH-CAM supercell at one k-point, with the atoms held where r²SCAN+rVV10 left them after a search in PBEsol, and corrected for its size", "program": "VASP 6.6.1, with our DFT code for the band gap and the permittivities, and pydefect 0.10.1 for the correction", "known_error": "Seven anion vacancies' levels were 0.2 eV from measured ones on average."}, "notes": ["Charges from +2 to −4 were calculated, in a supercell of 72 atoms whose images lie 10.3 Å apart. There, at one mean-value k-point, away from Γ, VASP relaxed 15 defect structures with PBEsol, and then, with r²SCAN+rVV10, the best at each charge that the defect held. A relaxation stops, often at its first step in the second functional, once it is predicted to gain under 4 meV more in the first or 8 meV in the second, and that gain is counted. One that runs out of steps may have up to 50 meV left. The size correction (after Kumagai and Oba) uses a static permittivity of 7 to 23 by axis. Of three sites it is on the one that is lowest at a charge of +2, by 0.04 and 0.49 eV in PBEsol. Its other charges were started only there, and on another site its levels may differ.", "The remaining notes are on the crystal's structure and ground state.", "In a wide-gap oxide of Ti, V, Nb, Ta, Mo or W, the gap in r²SCAN+rVV10 is typically 0 to 15% below the measured edge of absorption, by our tests."], "caution": "Some of these results are doubtful; see the notes after them.", "structure": {"cell": {"a": 5.019, "b": 5.241, "c": 8.812}, "sites": [["Zn", "2a", 0, 0, 0.0237], ["Mo", "2b", 0, 0.5, 0.6892], ["Te", "2b", 0, 0.5, 0.2478], ["O", "4c", 0.1523, 0.2845, 0.5721], ["O", "4c", 0.2238, 0.6745, 0.1072], ["O", "4c", 0.2367, 0.1772, 0.2068]], "relaxed_in": "r²SCAN+rVV10", "starting_structure": "a measured one from the Crystallography Open Database"}, "values": {"host_band_gap_eV": 5.02, "stable_charges": null, "transition_levels": [{"charges": "+2/+1", "above_valence_band_eV": 3.21, "below_conduction_band_eV": 1.81}, {"charges": "+1/-2", "above_valence_band_eV": null, "below_conduction_band_eV": null}]}, "ground_state": {"method": "r²SCAN+rVV10", "program": "our DFT code", "energy_above_hull_meV_per_atom": 13, "magnetic_order": "none"}, "notes_on_the_results": {"notes": ["VASP then ran DD-RSH-CAM on seven of the defect's structures and on the perfect cell, with the atoms held. Those are the states that were stable in r²SCAN or might become so, and the hybrid hasn't tested any other charge. The valence-band top is the perfect cell's highest level, moved by r²SCAN's step from its k-point to the true top, and the gap of 5.0 eV is DD-RSH-CAM's by our DFT code. These values leave out spin–orbit coupling, which narrows the ground state's gap by 0.03 eV. DD-RSH-CAM's share of exact exchange falls from 100% at short range to 22% at long range, which is the inverse of the crystal's electronic permittivity, and is half way between at 0.3 Å. Where a band edge is made of d levels whose shell isn't full, DD-RSH-CAM's gap can be far too wide: by 1 to 3 eV in the monoxides from MnO to NiO (Liu et al., 2020, J. Phys.: Condens. Matter 32, 015502). In our tests it is 0.7 eV too wide in TiO₂, whose shell is empty, and in LiCoO₂, whose cobalt has no moment, it is 6.5 eV where HSE06 gives 4.2.", "The study in r²SCAN has these doubts. The closed shell at a charge of 0 came out unstable beside a stable open one, from whose structure it wasn't started. So a lower form or spin of it may have been missed, and its energy and levels aren't settled. A charge more negative than −2 would be unusual for this defect, and isn't counted. A separate search, for the crystal's neutral vacancies, which our DFT code relaxed from a learned potential's guesses, found this defect lower, with a formation energy at the valence-band top of 1.96 eV at a charge of 0, though perhaps on another site. So a stable charge or a level may be missing or wrong here. Whether a charge more negative than −2 is stable isn't known, since that turns on an energy that this method can't give. The hybrid ran only on its structures, so a level beside a charge of 0 and −3 isn't settled here either.", "As the Fermi level rises through the gap, the defect's charge seems to go from +2 to +1, then −2, then −3. (+2/+1) lies 3.21 eV above the valence-band top and 1.81 eV below the conduction-band bottom. (+1/−2) isn't settled, and came out 4.04 eV above the valence-band top and 0.98 eV below the conduction-band bottom. It takes more than one electron at once (negative U), and there the charge 0 lies 0.14 eV higher and −1 lies 0.20 eV higher. (−2/−3) isn't settled, and came out 4.29 eV above the valence-band top and 0.74 eV below the conduction-band bottom.", "Counting from the valence-band top, the study from r²SCAN+rVV10's energies, in HSE06's gap of 4.1 eV, has (+2/+1) at 3.02 eV; (+1/−2) at 3.23 eV; (−2/−3) at 3.82 eV. That puts (+2/+1) 1.11 eV, (+1/−2) 0.90 eV and (−2/−3) 0.31 eV below HSE06's conduction-band bottom. Not all of that study's levels are settled.", "At a charge of +2, its nearest Mo (at first 1.71 Å away) moves about 0.8 Å outwards. At a charge of +1, with one unpaired electron and 84% of the atoms' spin on one Mo, one O atom nearby moves 2.6 Å, into the empty site (so that the vacancy is then on that atom's site), and then has 1 Mo at 1.69 Å. At a charge of −2, one Te atom nearby moves 1.3 Å towards the site, and then has 1 O at 2.00 Å. At a charge of −3, with one unpaired electron and 69% of the atoms' spin on one Mo, one Te atom nearby moves 1.4 Å towards the site, and then has 1 O at 2.02 Å.", "At a charge of +1, DD-RSH-CAM leaves a force of 2.3 eV/Å, net of any in the perfect cell, on an atom, so that state might gain up to some tenths of an eV by relaxing.", "At a charge of −3 the defect has more electrons than its kind usually holds. The extra electrons may be trapped on the host's atoms beside it, and no run shows whether they would be lower if trapped far away.", "At a charge of +1 the vacancy has moved from the site that is named to a neighbouring one, which may be of another kind. Only the nearest neighbours are listed, so longer bonds may be left out."]}, "run_times": {"this_property": ["Our DFT code, r²SCAN DFPT permittivity and Born charges with their ground state (18 atoms, 48 k-points, further k-points of its own for the field's response): 14 s on 16 vCPUs (AMD EPYC).", "Our DFT code, RPA@r²SCAN dielectric matrix at one q-point with its ground state (18 atoms, 4 k-points, 967 empty bands, 150 eV screening cutoff): 39 s on 16 vCPUs (AMD EPYC).", "Our DFT code, DD-RSH-CAM single point (18 atoms, 24 k-points): 46 s on 16 vCPUs (AMD EPYC).", "Our DFT code, DD-RSH-CAM's screened stand-in single point with band energies (18 atoms, 24 k-points, bands at 7 k-points): 95 s on 16 vCPUs (AMD EPYC).", "Our DFT code, r²SCAN single point, 2 runs (18 atoms): 11 s (48 k-points) and 30 s (150 k-points) on 4 vCPUs (Intel Xeon 6975P-C).", "Our DFT code, r²SCAN single point with band energies (18 atoms, 48 k-points, bands at 71 k-points): 10 s on 16 vCPUs (AMD EPYC).", "Our DFT code, r²SCAN single point with band energies, 3 runs (18 atoms): from 12 s (48 k-points, bands at 17 k-points) to 40 s (48 k-points, bands at 46 k-points) on 4 vCPUs (Intel Xeon), summing to 71 s.", "Our DFT code, HSE06 single point with band energies (18 atoms, 24 k-points, bands at 7 k-points): 1.7 min on 16 vCPUs (AMD EPYC).", "Our DFT code, r²SCAN DFPT Γ-point phonons, permittivity and Born charges with their ground state (18 atoms, 48 k-points, further k-points of its own for the field's response): 4.5 min on 4 vCPUs (Intel Xeon Platinum 8488C).", "pydefect, finite-size charge corrections, 26 runs: 2 to 3 s each on 4 vCPUs, summing to 61 s.", "Its runs, timed or not, include those on the perfect crystal, and the semilocal search for the defect's structures."]}}